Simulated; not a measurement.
{"series": "recombinative desorption, as the reaction changes (crystal: GaP; face: (110); cover of the other sites: none; site: two top atoms that face each other across a trough)", "what_changes": "the reaction", "about": "These values are gathered from the members' own records, and the series may have further members that aren't given here. A pair of members is compared in the methods that have both. The methods disagree on it if two put it in opposite orders, each by more than any stated margin, and it's otherwise too close to tell if one is within that margin. Signs are counted likewise. A percentage is null where the mean size is within the margin. Agreement between methods doesn't show that they're right.", "quantities": [{"quantity": "the barrier from the lowest earlier minimum on the surface to the saddle, in eV", "methods_and_checks": ["Plane-wave PAW DFT on slabs in VASP 6.6.1, with no zero-point terms. A learned potential proposed the structures, r²SCAN+rVV10 converged them, and any other method is a single point on those. This sort of step missed our check against measurements. Against 6 measured barriers to the desorption of H₂ from Si, Ge and diamond, and of HCl and HBr from Ge, with zero-point terms added and the lowest of our mechanisms for each, r²SCAN+rVV10 was off by 0.33 eV on average (15% of their mean size), and too high in 4. On the same structures the error was 0.34 eV (15%) in HSE06-D3(BJ), 0.43 eV (19%) in rev-vdW-DF2, 0.49 eV (21%) in RPBE. Of 8 differences over 0.3 eV between those cases, r²SCAN+rVV10 had the right sign in 8, and was off by 0.63 eV (39%) on average. Most of the references rest on desorption peaks with an assumed prefactor, and are uncertain by about 15%. The largest misses, on diamond, are each for one mechanism. These checks, and any counts of repeated searches, are from calculations in our DFT code, another code. On our DFT code's structures for 81 cases, VASP's barriers and energies differed from that code's by a mean 0.016 eV in r²SCAN+rVV10 (1.4% of their mean size), by 0.009 eV or less in HSE06-D3(BJ) and RPBE (under 1%), and by 0.031 eV in rev-vdW-DF2 (3%). In the 38 quickest of 64 cases that were repeated whole, r²SCAN+rVV10's values differed by a median 0.013 eV (1%). But three of those searches ended with another path or site, and had values up to fourfold, or 1.5 eV, apart. RPBE has no dispersion term, so can put a state that dispersion binds, as it does a large adsorbed molecule, far too high. The methods' agreement is therefore also counted without it."], "members": [{"member": "CH₃* + H* → CH₄(g), at two top atoms that face each other across a trough (Ga–CH₃ and P–H)", "r²SCAN+rVV10": 1.26, "HSE06-D3(BJ)": 1.33, "rev-vdW-DF2": 1.23, "RPBE": 1.34}, {"member": "Cl* + H* → HCl(g), at two top atoms that face each other across a trough (Ga–Cl and P–H)", "note": "Its own record lists a doubt. Its saddle is very loose, or another motion's.", "r²SCAN+rVV10": 1.04, "HSE06-D3(BJ)": 1.03, "rev-vdW-DF2": 0.97, "RPBE": 0.87}, {"member": "C₂H₅* + H* → C₂H₆(g), at two top atoms that face each other across a trough (Ga–C₂H₅ and P–H)", "r²SCAN+rVV10": 1.18, "HSE06-D3(BJ)": 1.24, "rev-vdW-DF2": 1.15, "RPBE": 1.25}, {"member": "H* + H* → H₂(g), at two top atoms that face each other across a trough (Ga–H and P–H)", "note": "Its own record lists a doubt.", "r²SCAN+rVV10": 0.77, "HSE06-D3(BJ)": 0.85, "rev-vdW-DF2": 0.68, "RPBE": 0.7}], "agreement": {"margin": 0.03, "all methods but RPBE": {"on_each_member's_sign": {"agree": 4, "disagree": 0}, "on_each_pair's_order": {"agree": 6, "disagree": 0}}, "all methods": {"on_each_member's_sign": {"agree": 4, "disagree": 0}, "on_each_pair's_order": {"agree": 6, "disagree": 0}}, "HSE06-D3(BJ) against r²SCAN+rVV10": {"on_each_member's_sign": {"agree": 4, "disagree": 0}, "on_each_pair's_order": {"agree": 6, "disagree": 0}, "mean_difference": 0.05, "mean_absolute_difference_as_percent_of_the_mean_size": 5.2, "mean_absolute_difference_in_changes_between_members_as_percent_of_their_mean_size": 17.4}, "rev-vdW-DF2 against r²SCAN+rVV10": {"on_each_member's_sign": {"agree": 4, "disagree": 0}, "on_each_pair's_order": {"agree": 6, "disagree": 0}, "mean_difference": -0.055, "mean_absolute_difference_as_percent_of_the_mean_size": 5.2, "mean_absolute_difference_in_changes_between_members_as_percent_of_their_mean_size": 13.7}, "RPBE against r²SCAN+rVV10": {"on_each_member's_sign": {"agree": 4, "disagree": 0}, "on_each_pair's_order": {"agree": 6, "disagree": 0}, "mean_difference": -0.0225, "mean_absolute_difference_as_percent_of_the_mean_size": 9.2, "mean_absolute_difference_in_changes_between_members_as_percent_of_their_mean_size": 55.3}}}, {"quantity": "the largest rise on the whole way from the reactants to the products, any desorption included, in eV", "methods_and_checks": ["Plane-wave PAW DFT on slabs in VASP 6.6.1, with no zero-point terms. A learned potential proposed the structures, r²SCAN+rVV10 converged them, and any other method is a single point on those. This sort of step missed our check against measurements. Against 6 measured barriers to the desorption of H₂ from Si, Ge and diamond, and of HCl and HBr from Ge, with zero-point terms added and the lowest of our mechanisms for each, r²SCAN+rVV10 was off by 0.33 eV on average (15% of their mean size), and too high in 4. On the same structures the error was 0.34 eV (15%) in HSE06-D3(BJ), 0.43 eV (19%) in rev-vdW-DF2, 0.49 eV (21%) in RPBE. Of 8 differences over 0.3 eV between those cases, r²SCAN+rVV10 had the right sign in 8, and was off by 0.63 eV (39%) on average. Most of the references rest on desorption peaks with an assumed prefactor, and are uncertain by about 15%. The largest misses, on diamond, are each for one mechanism. These checks, and any counts of repeated searches, are from calculations in our DFT code, another code. On our DFT code's structures for 81 cases, VASP's barriers and energies differed from that code's by a mean 0.016 eV in r²SCAN+rVV10 (1.4% of their mean size), by 0.009 eV or less in HSE06-D3(BJ) and RPBE (under 1%), and by 0.031 eV in rev-vdW-DF2 (3%). In the 38 quickest of 64 cases that were repeated whole, r²SCAN+rVV10's values differed by a median 0.013 eV (1%). But three of those searches ended with another path or site, and had values up to fourfold, or 1.5 eV, apart. RPBE has no dispersion term, so can put a state that dispersion binds, as it does a large adsorbed molecule, far too high. The methods' agreement is therefore also counted without it."], "members": [{"member": "CH₃* + H* → CH₄(g), at two top atoms that face each other across a trough (Ga–CH₃ and P–H)", "r²SCAN+rVV10": 1.26, "HSE06-D3(BJ)": 1.33, "rev-vdW-DF2": 1.23, "RPBE": 1.34}, {"member": "Cl* + H* → HCl(g), at two top atoms that face each other across a trough (Ga–Cl and P–H)", "note": "Its own record lists a doubt.", "r²SCAN+rVV10": 1.39, "HSE06-D3(BJ)": 1.41, "rev-vdW-DF2": 1.27, "RPBE": 0.87}, {"member": "C₂H₅* + H* → C₂H₆(g), at two top atoms that face each other across a trough (Ga–C₂H₅ and P–H)", "r²SCAN+rVV10": 1.18, "HSE06-D3(BJ)": 1.24, "rev-vdW-DF2": 1.15, "RPBE": 1.25}, {"member": "H* + H* → H₂(g), at two top atoms that face each other across a trough (Ga–H and P–H)", "note": "Its own record lists a doubt.", "r²SCAN+rVV10": 0.77, "HSE06-D3(BJ)": 0.85, "rev-vdW-DF2": 0.68, "RPBE": 0.7}], "agreement": {"margin": 0.03, "all methods but RPBE": {"on_each_member's_sign": {"agree": 4, "disagree": 0}, "on_each_pair's_order": {"agree": 6, "disagree": 0}}, "all methods": {"on_each_member's_sign": {"agree": 4, "disagree": 0}, "on_each_pair's_order": {"agree": 4, "disagree": 2}}, "HSE06-D3(BJ) against r²SCAN+rVV10": {"on_each_member's_sign": {"agree": 4, "disagree": 0}, "on_each_pair's_order": {"agree": 6, "disagree": 0}, "mean_difference": 0.0575, "mean_absolute_difference_as_percent_of_the_mean_size": 5.0, "mean_absolute_difference_in_changes_between_members_as_percent_of_their_mean_size": 9.8}, "rev-vdW-DF2 against r²SCAN+rVV10": {"on_each_member's_sign": {"agree": 4, "disagree": 0}, "on_each_pair's_order": {"agree": 6, "disagree": 0}, "mean_difference": -0.0675, "mean_absolute_difference_as_percent_of_the_mean_size": 5.9, "mean_absolute_difference_in_changes_between_members_as_percent_of_their_mean_size": 17.0}, "RPBE against r²SCAN+rVV10": {"on_each_member's_sign": {"agree": 4, "disagree": 0}, "on_each_pair's_order": {"agree": 4, "disagree": 2}, "mean_difference": -0.11, "mean_absolute_difference_as_percent_of_the_mean_size": 16.1, "mean_absolute_difference_in_changes_between_members_as_percent_of_their_mean_size": 100.0}}}, {"quantity": "the reaction energy, in eV", "methods_and_checks": ["Plane-wave PAW DFT on slabs in VASP 6.6.1, with no zero-point terms. A learned potential proposed the structures, r²SCAN+rVV10 converged them, and any other method is a single point on those. This sort of step missed our check against measurements. Against 6 measured barriers to the desorption of H₂ from Si, Ge and diamond, and of HCl and HBr from Ge, with zero-point terms added and the lowest of our mechanisms for each, r²SCAN+rVV10 was off by 0.33 eV on average (15% of their mean size), and too high in 4. On the same structures the error was 0.34 eV (15%) in HSE06-D3(BJ), 0.43 eV (19%) in rev-vdW-DF2, 0.49 eV (21%) in RPBE. Of 8 differences over 0.3 eV between those cases, r²SCAN+rVV10 had the right sign in 8, and was off by 0.63 eV (39%) on average. Most of the references rest on desorption peaks with an assumed prefactor, and are uncertain by about 15%. The largest misses, on diamond, are each for one mechanism. These checks, and any counts of repeated searches, are from calculations in our DFT code, another code. On our DFT code's structures for 81 cases, VASP's barriers and energies differed from that code's by a mean 0.016 eV in r²SCAN+rVV10 (1.4% of their mean size), by 0.009 eV or less in HSE06-D3(BJ) and RPBE (under 1%), and by 0.031 eV in rev-vdW-DF2 (3%). In the 38 quickest of 64 cases that were repeated whole, r²SCAN+rVV10's values differed by a median 0.013 eV (1%). But three of those searches ended with another path or site, and had values up to fourfold, or 1.5 eV, apart. RPBE has no dispersion term, so can put a state that dispersion binds, as it does a large adsorbed molecule, far too high. The methods' agreement is therefore also counted without it."], "members": [{"member": "CH₃* + H* → CH₄(g), at two top atoms that face each other across a trough (Ga–CH₃ and P–H)", "r²SCAN+rVV10": -0.26, "HSE06-D3(BJ)": -0.22, "rev-vdW-DF2": -0.31, "RPBE": -0.78}, {"member": "Cl* + H* → HCl(g), at two top atoms that face each other across a trough (Ga–Cl and P–H)", "note": "Its own record lists a doubt.", "r²SCAN+rVV10": 1.39, "HSE06-D3(BJ)": 1.41, "rev-vdW-DF2": 1.27, "RPBE": 0.78}, {"member": "C₂H₅* + H* → C₂H₆(g), at two top atoms that face each other across a trough (Ga–C₂H₅ and P–H)", "r²SCAN+rVV10": -0.24, "HSE06-D3(BJ)": -0.2, "rev-vdW-DF2": -0.28, "RPBE": -0.87}, {"member": "H* + H* → H₂(g), at two top atoms that face each other across a trough (Ga–H and P–H)", "note": "Its own record lists a doubt.", "r²SCAN+rVV10": 0.11, "HSE06-D3(BJ)": 0.14, "rev-vdW-DF2": 0.04, "RPBE": -0.16}], "agreement": {"margin": 0.03, "all methods but RPBE": {"on_each_member's_sign": {"agree": 4, "disagree": 0}, "on_each_pair's_order": {"agree": 5, "disagree": 0, "too_close_to_tell": 1}}, "all methods": {"on_each_member's_sign": {"agree": 3, "disagree": 1}, "on_each_pair's_order": {"agree": 5, "disagree": 0, "too_close_to_tell": 1}}, "HSE06-D3(BJ) against r²SCAN+rVV10": {"on_each_member's_sign": {"agree": 4, "disagree": 0}, "on_each_pair's_order": {"agree": 5, "disagree": 0, "too_close_to_tell": 1}, "mean_difference": 0.0325, "mean_absolute_difference_as_percent_of_the_mean_size": 6.5, "mean_absolute_difference_in_changes_between_members_as_percent_of_their_mean_size": 1.3}, "rev-vdW-DF2 against r²SCAN+rVV10": {"on_each_member's_sign": {"agree": 4, "disagree": 0}, "on_each_pair's_order": {"agree": 5, "disagree": 0, "too_close_to_tell": 1}, "mean_difference": -0.07, "mean_absolute_difference_as_percent_of_the_mean_size": 14.0, "mean_absolute_difference_in_changes_between_members_as_percent_of_their_mean_size": 4.9}, "RPBE against r²SCAN+rVV10": {"on_each_member's_sign": {"agree": 3, "disagree": 1}, "on_each_pair's_order": {"agree": 5, "disagree": 0, "too_close_to_tell": 1}, "mean_difference": -0.507, "mean_absolute_difference_as_percent_of_the_mean_size": 101.5, "mean_absolute_difference_in_changes_between_members_as_percent_of_their_mean_size": 22.1}}}]}